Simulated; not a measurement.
{"formula": "Y(BH4)3", "space_group": "Fm-3c", "property": "Bader charges", "method": {"name": "r²SCAN, with Bader's analysis of the density", "program": "our DFT code", "known_error": "In our tests on over 100 crystals, our DFT code's and VASP's mean charges of an element differed by 0.01 e in the median, and by about 0.3 e at most, in perchlorates, where our DFT code's match a calculation with all the electrons."}, "notes": ["A Bader charge is not an oxidation state: in a salt it's usually smaller, and in an alloy it also counts how the atoms share the space.", "Our own script averages the atoms' charges, and gives any maximum of the density on a bond between two like atoms of a non-metal or metalloid to those atoms.", "The remaining notes are on the crystal's structure and ground state.", "The gap in r²SCAN is typically 20 to 30% too narrow, by our tests."], "values": {"mean_charges_e": {"Y": 2.16, "B": 1.81, "H": -0.63}, "mean_basin_volumes_Å3": {"Y": 13.3, "B": 3.4, "H": 9.5}}, "structure": {"cell": {"a": 10.993}, "sites": [["Y", "8b", 0, 0, 0], ["B", "24c", 0.25, 0, 0], ["H", "96i", 0, 0.0927, 0.1886]], "relaxed_in": "r²SCAN", "starting_structure": "a calculated one from the Open Quantum Materials Database"}, "ground_state": {"method": "r²SCAN", "program": "our DFT code", "energy_above_hull_meV_per_atom": 0, "magnetic_order": "none"}, "notes_on_the_results": {"notes": ["The basins leave out 17% of the cell, where the density is under 0.001 electrons per bohr³."]}, "run_times": {"this_property": ["Our DFT code, r²SCAN single point with Bader charges (32 atoms, 5×5×5 k-mesh): 20 s on 4 vCPUs (AMD EPYC)."]}}